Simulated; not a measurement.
{"property": "adsorption energy", "adsorbate": "BF3", "adsorbate_name": "boron trifluoride", "adsorbate_formula": "BF3", "surface": "bare NiSi(010), in the setting Pnma, whose b is the shortest axis", "series": ["Adsorption of compounds of B on bare NiSi(010), in the setting Pnma, whose b is the shortest axis, changing the ligands", "Adsorption of the compounds MF3 on bare NiSi(010), in the setting Pnma, whose b is the shortest axis, changing the central atom M", "Adsorption of BF3 on bare silicides and aluminides, changing the compound"], "definition": "The energy of the slab with one adsorbate, less those of the relaxed clean slab and the free adsorbate, so that a negative one means binding. It has no zero-point, thermal or spin–orbit term.", "method": "Plane-wave PAW DFT, with a dipole correction and Gaussian smearing of 0.2 eV, extrapolated to none. r²SCAN+rVV10 relaxed the slabs at a cutoff of 570 eV with a shifted 2×2 mesh, and their energies are single points with a shifted 3×3 mesh. rev-vdW-DF2 and vdW-DF2 each relaxed the lowest structure and its references again, with no search of its own (so a looser form may be lower in it) and with the slab scaled to its own lattice, at 510 eV (570 for vdW-DF2). The free adsorbate is in a box, at Γ with 0.01 eV of smearing. The DFT code's cutoffs are the middle of a smooth edge, and its single points have its search for lower electronic states. The slab's runs have no spin.", "slab": "The slab was cut from the bulk crystal, with 5 atomic layers. The lowest 2 are held at the bulk's places. Its cell has 40 Ni and 40 Si, and one adsorbate on one side, which is 0.89 per nm².", "search": "The learned potential PET-MAD with D3 and another learned potential proposed poses from 208 starts and 48 further moves. DFT took a few steps in 13 trials, and went on to relax 9. The search was for the whole molecule, and didn't look for its reactions, whose products may lie much lower. Starts were put in contact, so a barrier may lie between the gas and a structure here.", "known_errors": "This sort of face wasn't checked against measurements. On others r²SCAN+rVV10 mostly bound small adsorbates too strongly, with mean errors of 23% for atoms, radicals and CO on bare metals, 31% for other molecules there and 41% on bare conducting compounds. Against the RPA on its own structures, on Cu, Ru, Mo and TiN, r²SCAN+rVV10 bound molecules more strongly by 0.42 eV on average (44%, in 38 cases), and atoms and radicals by 0.45 eV (12%, in 17). rev-vdW-DF2 did so by 21% and 13%. In 70 random cases, two searches that were at least as thorough as this one differed by over 0.05 eV in five (by up to 1.2 eV, or about 50%), and in a sixth only one of them found a minimum with the molecule whole. So a lower structure is missed in a few per cent or more. In 25 cases, 1.3 to 2 times the area moved the energy by 0.02 eV on average (1%), and 0.19 at most. On ten metallic faces two more held layers moved CO's and O's energies by 0.06 eV on average (2%), and by 0.13 at most.", "notes": ["This five-layer slab takes a (1×2) distortion of up to 0.5 Å, which is calculated and not a measured one, and an adsorbate can change it.", "The energies here count from a higher, metastable form."], "adsorption_energy_eV": {"r²SCAN+rVV10": -0.28, "rev-vdW-DF2": -0.19, "vdW-DF2": -0.2}, "agreement": "The 3 functionals agree on the sign. They span 0.09 eV, or 32% of r²SCAN+rVV10's value.", "lower_product_from_another_start": {"about": "So in r²SCAN+rVV10 the whole adsorbate is at best metastable. The barrier to this wasn't calculated and may be high, and other products may lie lower.", "binding": "It is split into BF2 (bonded to the surface's Si) and F (bonded to the surface's Si). Within the adsorbate 1 B–F bond opened.", "energy_from_the_same_zero_eV": {"r²SCAN+rVV10": -1.21, "rev-vdW-DF2": null, "vdW-DF2": -0.74}, "why_null": {"rev-vdW-DF2": "In that functional the slab distorted far from the adsorbate, so its energy isn't that of binding alone."}}, "in_r²SCAN+rVV10": {"geometry": {"about": "A bond here is a distance within 0.4 Å of the sum of two covalent radii, or 0.3 Å with H.", "binding": "No atom of it is within bonding distance of the surface, and it has no ordinary hydrogen bond.", "pair_that_comes_nearest_to_a_bond_ang": {"adsorbate F to surface Ni": 2.76}, "height_of_its_lowest_F_over_the_outermost_Ni_and_Si_ang": 2.6, "its_most_changed_bonds_free_and_adsorbed_ang": {"B–F": [[1.311, 1.322], [1.311, 1.312], [1.311, 1.311]]}, "largest_move_in_the_slab_but_for_H_ang": {"Ni": 0.04}, "shortest_distance_to_its_periodic_images_ang": 8.2}, "parts_of_the_energy_eV": {"straining_the_slab": 0.0, "straining_the_adsorbate": 0.01, "joining_the_two_in_those_shapes": -0.29}, "rVV10's_term_within_the_whole_eV": -0.16, "bader_charges_e": {"net_on_the_adsorbate's_atoms": -0.07}, "dipole_of_the_free_adsorbate_debye": 0.0, "work_function_clean_and_covered_eV": [4.81, 4.75], "d_band_centre_of_the_clean_site_from_the_fermi_level_eV": {"Ni": -1.97}, "vibrations": {"about": "Harmonic and unscaled. The slab is fixed. Modes against the surface are rough, and those under 100 cm⁻¹ aren't listed.", "free_per_cm": [1465, 1461, 886, 684, 477, 476], "adsorbed_per_cm": [1452, 1410, 871, 620, 471, 465], "change_of_zero_point_energy_on_adsorption_eV": 0.01}, "other_relaxed_structures": [{"binding": "No atom of it is within bonding distance of the surface, and it has no ordinary hydrogen bond.", "energy_from_the_same_zero_eV": -0.25}], "structure": {"about": "In Å, from the slab's nearest atom, with z along the outward normal.", "cell_ang": [[10.179, 0.0, 0.0], [0.0, 11.095, 0.0], [0.0, 0.0, 24.0]], "adsorbate": ["B -1.90 -0.44 3.00", "F -0.69 -0.77 2.56", "F -2.21 0.82 3.18", "F -2.73 -1.39 3.34"], "nearest_atoms_of_the_slab": ["Ni 0.00 0.00 0.00", "Ni -2.50 0.74 -0.11", "Si -3.38 -1.43 -0.03", "Si 1.71 -1.43 -0.02", "Si -0.71 2.23 -0.03", "Si -1.48 -0.86 -1.47", "Si -3.24 3.30 -0.03", "Si -0.84 -4.16 0.00", "Ni -5.09 -0.01 -0.03", "Ni 0.12 -2.51 -1.40"]}}, "as_the_other_functionals_relaxed_it": {"rev-vdW-DF2": {"lattice_longer_by_percent": 0.9, "distance_from_its_B_to_Ni_ang": 3.55, "clean_slab's_largest_move_from_r²SCAN+rVV10's_scaled_one_ang": 0.5}, "vdW-DF2": {"lattice_longer_by_percent": 4.0, "distance_from_its_B_to_Ni_ang": 3.72, "clean_slab's_largest_move_from_r²SCAN+rVV10's_scaled_one_ang": 0.5}}, "orbital_levels_from_the_vacuum_eV": {"about": "An empty level within 1.2 eV of the vacuum is left out.", "r²SCAN+rVV10": {"free_adsorbate": {"highest_filled": -10.54}}}, "runs_below": "They are those on the slab with its adsorbate, and any that ran out of memory. The references' had like inputs, and are left out with their warnings. The first steps were stopped after six on purpose, which the DFT code can call a failure.", "run_times": ["relaxations with a learned potential, and not DFT (84 atoms): 13 s on one shared H100.", "search for poses with the learned potential PET-MAD-S 1.6.0 and D3 (84 atoms): 688 s on 16 vCPUs (Intel Xeon).", "r²SCAN+rVV10 first steps from several poses in the DFT code, 4 runs (84 atoms): 453 to 1,151 s each on 8 vCPUs (AMD EPYC, Intel Xeon).", "r²SCAN+rVV10 relaxation, 9 runs (84 atoms): 47 to 546 s each on 8 vCPUs (AMD EPYC, Intel Xeon).", "r²SCAN+rVV10 forces at displaced structures, for vibrations, in the DFT code (84 atoms): 1,169 s on 8 vCPUs (AMD EPYC).", "r²SCAN+rVV10 single point, 5 runs (84 atoms): 242 to 1,466 s each on 8 vCPUs (AMD EPYC, Intel Xeon).", "rev-vdW-DF2 relaxation, 2 runs (84 atoms): 135 to 602 s each on 8 vCPUs (Intel Xeon).", "rev-vdW-DF2 single point, 2 runs (84 atoms): 161 to 173 s each on 8 vCPUs (Intel Xeon).", "vdW-DF2 relaxation, 2 runs (84 atoms): 254 to 411 s each on 8 vCPUs (AMD EPYC, Intel Xeon).", "vdW-DF2 single point, 2 runs (84 atoms): 93 to 323 s each on 8 vCPUs (AMD EPYC, Intel Xeon)."]}